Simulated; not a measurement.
{"formula": "IrSi", "space_group": "Pnma", "property": "relaxed structure and ground state", "method": {"name": "MS2", "program": "VASP 6.6.1", "in_general": "The crystal is relaxed with density functional theory in VASP, a plane-wave PAW code, using MS2, a meta-GGA functional, with spin. DFT starts from a learned potential's guess (PET-MAD or PET-OMat) where that lies near the starting structure, and from the starting structure too where the guess goes far. A few collinear magnetic orders are tried wherever a moment survives, and the relaxation keeps the starting symmetry unless such an order lowers it. All this is at 0 K, for perfectly ordered crystals, without zero-point energy, spin–orbit coupling, a Hubbard U or long-range dispersion forces. VASP gives the energies, forces and stresses, and our own optimiser moves the atoms and the cell, with the stress corrected for the finite cutoff. In our tests, runs on one structure settled in states up to 0.17 eV per atom apart, and volumes were up to 8% too small."}, "values": {"volume_Å3_per_atom": 13.92, "density_g_per_cm3": 13.14, "formation_energy_eV_per_atom": -0.542, "band_gap_eV": 0.0, "magnetic_order": "none"}, "structure": {"cell": {"a": 5.53, "b": 3.202, "c": 6.286}, "sites": [["Ir", "4c", 0.0035, 0.25, 0.2043], ["Si", "4c", 0.1824, 0.25, 0.5615]], "relaxed_in": "MS2", "starting_structure": "a measured one from the Crystallography Open Database", "before_relaxation": {"space_group": "Pnma", "cell": {"a": 5.558, "b": 3.211, "c": 6.273}, "sites": [["Ir", "4c", 0.005, 0.25, 0.2], ["Si", "4c", 0.19, 0.25, 0.57]]}}, "measured": ["Measured at an unlisted temperature: a = 5.558 Å, b = 3.211 Å and c = 6.273 Å (Korst et al., Journal of Physical Chemistry 61, 1541, 1957; COD 1527672). The relaxed volume is 0.6% smaller. In the measured cell, the relaxed fractional coordinates put every atom within 0.07 Å of its measured place."], "notes_on_the_results": {"notes": ["Relaxed IrSi: space group Pnma, 8 atoms in the primitive cell, 13.92 Å³ per atom, 13.14 g/cm³", "Neighbours: Ir has 6 Si at 2.41 to 2.53 Å and 4 Ir (2 at 2.82 and 2 at 3.03 Å). Si has 6 Ir at 2.41 to 2.53 Å and 2 Si at 2.69 Å.", "Formation energy: −0.542 eV per atom, from fcc Ir (space group Fm-3m) and Si (space group Fd-3m).", "Magnetism: no moments. No lower state came from starting with parallel spins.", "Band gap (MS2): none, so it is a metal. The density of states at the Fermi level, averaged over about 0.1 eV, is 0.37 per eV per atom."]}, "run_times": {"this_calculation": ["VASP, MS2 single point, 4 runs (8 atoms): from 52 s (224 k-points, light settings) to 2.4 min (224 k-points, spin-polarised, light settings) on 4 vCPUs (AMD EPYC), summing to 6.2 min.", "The learned potential PET-OMat, finite-difference Hessian to precondition DFT's relaxation, 2 runs (8 atoms): 11 to 14 s each on 4 vCPUs.", "VASP, MS2 relaxation, 2 runs (8 atoms, 168 k-points): 95 s (3 steps) and 4.3 min (7 steps) on 16 vCPUs (AMD EPYC).", "VASP, MS2 single point with band energies (8 atoms, 400 k-points, bands at 198 k-points): 3.3 min on 16 vCPUs (AMD EPYC).", "Together these used 2.9 vCPU-hours."]}}